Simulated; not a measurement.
{"formula": "Cd6Si6O17(OH)2", "space_group": "P-1", "property": "electric field gradients and quadrupole couplings", "method": {"name": "r²SCAN", "program": "dft", "known_error": "In our tests on 74 crystals, 83 quadrupole couplings of various elements lay typically 10% from the measured ones, and within 25% four times in five, though small ones can be far off."}, "notes": ["The gradients are for atoms at rest. Vzz is the tensor's principal value of largest size. A coupling is the size of eQVzz/h, for the isotope's tabulated quadrupole moment Q (Stone, IAEA, INDC(NDS)-0833, 2021). A site's number counts its element's sites in the structure's order.", "Our tests had no ²H. Where water or a CH₃, NH₃ or NH₄ group turns, a measured coupling is an average, and can be far smaller.", "The remaining notes are on the crystal's structure and ground state.", "The gap in r²SCAN is typically 20 to 30% too narrow, by our tests."], "caution": "Some of these results are doubtful; see the notes after them.", "values": {"sites": {"Cd1": {"Vzz_1e21_V_per_m2": 5.39, "asymmetry": 0.31}, "Cd2": {"Vzz_1e21_V_per_m2": 7.37, "asymmetry": 0.19}, "Cd3": {"Vzz_1e21_V_per_m2": 11.1, "asymmetry": 0.48}, "Cd4": {"Vzz_1e21_V_per_m2": 11.7, "asymmetry": 0.47}, "H": {"Vzz_1e21_V_per_m2": 4.27, "asymmetry": 0.01, "isotope": "2H", "quadrupole_coupling_size_MHz": 0.295, "highest_NQR_line_MHz": 0.222}, "Si1": {"Vzz_1e21_V_per_m2": 2.24, "asymmetry": 0.91}, "Si2": {"Vzz_1e21_V_per_m2": 2.15, "asymmetry": 0.79}, "Si3": {"Vzz_1e21_V_per_m2": -1.89, "asymmetry": 0.19}, "O1": {"Vzz_1e21_V_per_m2": 9.63, "asymmetry": 0.01, "Vzz_axis": "towards a neighbouring Si", "isotope": "17O", "quadrupole_coupling_size_MHz": 5.96, "highest_NQR_line_MHz": 1.79}, "O2": {"Vzz_1e21_V_per_m2": -4.33, "asymmetry": 0.87, "Vzz_axis": "at 90° to its shortest bond (to Si)", "isotope": "17O", "quadrupole_coupling_size_MHz": 2.68, "highest_NQR_line_MHz": 0.724}, "O3": {"Vzz_1e21_V_per_m2": -4.12, "asymmetry": 0.91, "Vzz_axis": "at 88° to its shortest bond (to Si)", "isotope": "17O", "quadrupole_coupling_size_MHz": 2.55, "highest_NQR_line_MHz": 0.685}, "O4": {"Vzz_1e21_V_per_m2": 3.08, "asymmetry": 0.68, "Vzz_axis": "towards a neighbouring Si", "isotope": "17O", "quadrupole_coupling_size_MHz": 1.9, "highest_NQR_line_MHz": 0.531}, "O5": {"Vzz_1e21_V_per_m2": 3.1, "asymmetry": 0.64, "Vzz_axis": "towards a neighbouring Si", "isotope": "17O", "quadrupole_coupling_size_MHz": 1.92, "highest_NQR_line_MHz": 0.538}, "O6": {"Vzz_1e21_V_per_m2": 10.5, "asymmetry": 0.18, "Vzz_axis": "towards a neighbouring H", "isotope": "17O", "quadrupole_coupling_size_MHz": 6.52, "highest_NQR_line_MHz": 1.94}, "O7": {"Vzz_1e21_V_per_m2": 2.85, "asymmetry": 0.6, "Vzz_axis": "towards a neighbouring Si", "isotope": "17O", "quadrupole_coupling_size_MHz": 1.76, "highest_NQR_line_MHz": 0.499}, "O8": {"Vzz_1e21_V_per_m2": 7.51, "asymmetry": 0.3, "Vzz_axis": "along b", "isotope": "17O", "quadrupole_coupling_size_MHz": 4.65, "highest_NQR_line_MHz": 1.37}, "O9": {"Vzz_1e21_V_per_m2": 7.63, "asymmetry": 0.57, "Vzz_axis": "at 26° to its shortest bond (to Si)", "isotope": "17O", "quadrupole_coupling_size_MHz": 4.72, "highest_NQR_line_MHz": 1.34}, "O10": {"Vzz_1e21_V_per_m2": 7.59, "asymmetry": 0.57, "Vzz_axis": "at 27° to its shortest bond (to Si)", "isotope": "17O", "quadrupole_coupling_size_MHz": 4.7, "highest_NQR_line_MHz": 1.33}}}, "structure": {"cell": {"a": 7.072, "b": 7.253, "c": 8.527, "alpha": 102.31, "beta": 90, "gamma": 90}, "sites": [["Cd", "1a", 0, 0, 0], ["Cd", "1c", 0, 0.5, 0], ["Cd", "2i", 0.1466, 0.3439, 0.3628], ["Cd", "2i", 0.1528, 0.8411, 0.3726], ["H", "2i", 0.3441, 0.5491, 0.1886], ["Si", "2i", 0.2703, 0.2156, 0.7154], ["Si", "2i", 0.2728, 0.6393, 0.7173], ["Si", "2i", 0.4405, 0.0469, 0.1853], ["O", "1d", 0.5, 0, 0], ["O", "2i", 0.1291, 0.2106, 0.8613], ["O", "2i", 0.1287, 0.7175, 0.8615], ["O", "2i", 0.1638, 0.1377, 0.5445], ["O", "2i", 0.1663, 0.6354, 0.5474], ["O", "2i", 0.2098, 0.5558, 0.2104], ["O", "2i", 0.2151, 0.0511, 0.2086], ["O", "2i", 0.3464, 0.4284, 0.7212], ["O", "2i", 0.4727, 0.1068, 0.7221], ["O", "2i", 0.4761, 0.7495, 0.7261]], "relaxed_in": "r²SCAN", "starting_structure": "a guess, made by putting other elements into another crystal's structure, and relaxing or resizing it with learned potentials"}, "ground_state": {"method": "r²SCAN", "program": "dft", "energy_above_hull_meV_per_atom": 1, "magnetic_order": "none"}, "notes_on_the_results": {"notes": ["By Löwdin's projections, O1's p orbital along the axis of Vzz holds 1.60 electrons, and the two across it 1.82 each on average; O6's p orbital along the axis of Vzz holds 1.54 electrons, and the two across it 1.84 each on average; O9's p orbital along the axis of Vzz holds 1.60 electrons, and the two across it 1.81 each on average. These counts move charge from anions to cations, so they compare only between sites with like neighbours, and to about 0.03 electron. In our tests such counts followed large changes of a gradient, but not always those of about 10%.", "Where the asymmetry is near 1, Vzz's sign and axis say little."]}, "run_times": {"this_property": ["r²SCAN single point with electric field gradients (33 atoms, 90 k-points): 20 s on 16 vCPUs (Intel Xeon).", "r²SCAN single point (33 atoms, 90 k-points): 14 s on 16 vCPUs (AMD EPYC).", "Together these used 9.1 vCPU-minutes."]}}